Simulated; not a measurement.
{"formula": "MgVP2O7", "space_group": "P2_1/c", "property": "band gap and magnetic moments under pressure", "method": {"name": "r²SCAN+U (U = 1 eV on V), from cells of slightly less and more volume with the shape and atoms relaxed, at 0 K", "program": "dft", "known_error": "In our tests of r²SCAN on nine mostly stiff crystals without moments, the gap's dE/d ln V was on average 1.0 eV from the measured one and its dE/dP 7 meV per GPa, though a soft crystal's error per GPa can be many times that, and those tests say nothing of a magnet's slopes."}, "notes": ["The remaining notes are on the crystal's structure and ground state.", "In our tests on oxides, the gap in r²SCAN with a U missed measured ones by 0.5 eV on average, and was about as often too wide as too narrow.", "r²SCAN+U can choose the wrong magnetic order, or give one to a crystal that really has none."], "structure": {"cell": {"a": 7.021, "b": 8.442, "c": 9.075, "beta": 113.25}, "sites": [["Mg", "4e", 0.1936, 0.0573, 0.315], ["V", "4e", 0.2667, 0.075, 0.8949], ["P", "4e", 0.0293, 0.72, 0.9657], ["P", "4e", 0.4346, 0.7305, 0.2508], ["O", "4e", 0.0186, 0.0897, 0.6598], ["O", "4e", 0.0462, 0.617, 0.3994], ["O", "4e", 0.1219, 0.2229, 0.4511], ["O", "4e", 0.2491, 0.665, 0.0927], ["O", "4e", 0.3829, 0.2356, 0.3009], ["O", "4e", 0.3733, 0.6127, 0.7954], ["O", "4e", 0.4699, 0.6017, 0.3766]], "relaxed_in": "r²SCAN+U (U = 1 eV on V)", "starting_structure": "a calculated one from the Materials Project"}, "values": {"gap_slope_with_pressure_meV_per_GPa": -8.9, "gap_slope_with_log_volume_eV": 1.11, "least_direct_gap_slope_with_log_volume_eV": 1.11, "log_moment_slope_with_log_volume": 0.06, "hydrostatic_bulk_modulus_GPa": 124}, "ground_state": {"method": "r²SCAN+U", "program": "dft", "energy_above_hull_meV_per_atom": 9, "band_gap_eV": 3.17, "magnetic_order": "antiferromagnetic"}, "notes_on_the_results": {"notes": ["With 2% less and more volume (steps of 0.02 in ln V), and the shape and atoms relaxed, in the same magnetic order, the pressure changes by +2.61 and −2.35 GPa, which is a bulk modulus of 124 GPa. Each 1% of volume changes a by 0.26%, b by 0.33% and c by 0.37%, and the angles too.", "The r²SCAN+U gap changes by −22 meV when squeezed and by +22 meV when stretched, so dE/d ln V is 1.11 eV and dE/dP is −8.9 meV per GPa.", "The gap stays direct, so the least direct gap has nearly the same slope.", "The integral of the spin density's size, which is 0.28 μB per atom, changes by −0.12% when squeezed and by +0.12% when stretched, so d ln m/d ln V is 0.06."]}, "run_times": {"this_property": ["r²SCAN+U relaxation in a fixed cell, 7 runs (44 atoms, 72 k-points, spin-polarised): from 2.1 min (4 steps) to 5.4 min (6 steps) on 16 vCPUs (Intel Xeon), summing to 27 min.", "r²SCAN+U single point with band energies, 3 runs (44 atoms, 72 k-points, spin-polarised): from 70 s (bands at 38 k-points) to 1.8 min (bands at 36 k-points) on 16 vCPUs, summing to 4.5 min.", "Together these used 8.5 vCPU-hours."]}}